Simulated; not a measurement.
{"formula": "Sr2Sn3O8", "space_group": "P6_3mc", "property": "electronic permittivity and Born charges", "method": {"name": "HSE06 perturbation theory, with the ions held, on the structure from r²SCAN", "program": "dft", "known_error": "In our tests of HSE06 on 19 crystals without moments, the electronic permittivity was typically 2% from the measured one, and at worst 35% too low."}, "notes": ["The indices and the reflectance, at normal incidence, hold well below the gap and above the vibrations, and the polarisability is by Clausius and Mossotti's relation. A single permittivity is a mean over directions, and the single index and the reflectance follow from the mean electronic permittivity. The principal indices are listed lowest first, and the birefringence is their spread.", "Tensors have x along a and y in the plane of a and b, and a Born tensor is that of the atom at its site's listed position, with a row for each direction of the field. An element's sites are numbered in the structure's order.", "The structure's stability wasn't tested in HSE06.", "The values leave out spin–orbit coupling.", "The remaining notes are on the crystal's structure and ground state.", "The gap in r²SCAN is typically 20 to 30% too narrow, by our tests."], "caution": "The crystal's structure or ground state is in some doubt; see the notes after the results.", "structure": {"cell": {"a": 6.429, "c": 11.265}, "sites": [["Sr", "2b", "1/3", "2/3", 0], ["Sr", "2b", "1/3", "2/3", 0.3971], ["Sn", "6c", 0.1644, 0.8356, 0.6816], ["O", "2a", 0, 0, 0.083], ["O", "2b", "1/3", "2/3", 0.7815], ["O", "6c", 0.1568, 0.8432, 0.2706], ["O", "6c", 0.4758, 0.5242, 0.5818]], "relaxed_in": "r²SCAN", "starting_structure": "a calculated one from the Alexandria database"}, "values": {"electronic_permittivity": 3.25, "refractive_index": 1.8, "principal_refractive_indices": [1.695, 1.855, 1.855], "birefringence": 0.159, "reflectance_below_the_gap": 0.082, "electronic_polarisability_Å3_per_formula_unit": 20.6, "electronic_permittivity_tensor": [[3.44, 0, 0], [0, 3.44, 0], [0, 0, 2.87]], "born_charges_e": [{"site": "Sr1", "mean": 2.48, "tensor": [[2.39, 0, 0], [0, 2.39, 0], [0, 0, 2.65]]}, {"site": "Sr2", "mean": 2.54, "tensor": [[2.18, 0, 0], [0, 2.18, 0], [0, 0, 3.26]]}, {"site": "Sn", "mean": 3.73, "tensor": [[4.62, -0.44, -0.35], [-0.44, 4.11, 0.2], [-0.33, 0.19, 2.46]]}, {"site": "O1", "mean": -1.98, "tensor": [[-2.3, 0, 0], [0, -2.3, 0], [0, 0, -1.33]]}, {"site": "O2", "mean": -2.22, "tensor": [[-2.3, 0, 0], [0, -2.3, 0], [0, 0, -2.05]]}, {"site": "O3", "mean": -1.95, "tensor": [[-2.03, -0.22, -0.46], [-0.22, -2.28, 0.27], [-0.4, 0.23, -1.55]]}, {"site": "O4", "mean": -2.05, "tensor": [[-2.13, -0.12, 0.24], [-0.12, -2.27, -0.14], [0.23, -0.13, -1.76]]}]}, "ground_state": {"method": "r²SCAN", "program": "dft", "energy_above_hull_meV_per_atom": 126, "magnetic_order": "none"}, "notes_on_the_results": {"notes": ["The remaining notes are on the crystal's structure and ground state.", "Another structure of this formula, one built by analogy in space group C2/m, lies 106 meV per atom below the crystal."]}, "run_times": {"this_property": ["HSE06 single point (26 atoms, 18 k-points): 31 s on 16 vCPUs (AMD EPYC).", "HSE06 DFPT permittivity and Born charges with their ground state (26 atoms, 18 k-points, further k-points of its own for the field's response): 87 s on 32 vCPUs (AMD EPYC).", "Together these used 55 vCPU-minutes."]}}